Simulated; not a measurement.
{"formula": "CaP2O6", "space_group": "C2/c", "property": "refractive index and optical absorption", "method": {"name": "r²SCAN by independent particles, moved to HSE06's gap, without excitons, local fields, phonons or spin–orbit coupling", "program": "dft", "known_error": "In our tests on 54 crystals with direct gaps over 1.2 eV, it missed the refractive index measured below the gap by 3% on average, while Abbe numbers were about a quarter too high, and absorption near the edge was often only half the measured."}, "notes": ["The onsets share the error of HSE06's gap. In our tests on 19 crystals other than halides to which it gave over 6 eV, HSE06 missed the measured gap, mostly an edge of absorption, by 0.65 eV on average, and was usually too narrow.", "The remaining notes are on the crystal's structure and ground state.", "The gap in r²SCAN is typically 20 to 30% too narrow, by our tests."], "caution": "The crystal's structure or ground state is in some doubt; see the notes after the results.", "structure": {"cell": {"a": 10.426, "b": 9.723, "c": 4.954, "beta": 104.77}, "sites": [["Ca", "4e", 0, 0.1305, 0.25], ["P", "8f", 0.2189, 0.4163, 0.224], ["O", "8f", 0.1328, 0.0698, 0.6929], ["O", "8f", 0.1581, 0.278, 0.2042], ["O", "8f", 0.1589, 0.4935, 0.935]], "relaxed_in": "r²SCAN", "starting_structure": "a calculated one from the Alexandria database"}, "values": {"refractive_index_at_long_wavelengths": 1.57, "electronic_permittivity": 2.46, "refractive_index_at_589_nm": 1.58, "refractive_index_at_589_nm_by_polarisation": {"at 5° from c": 1.55, "along b": 1.59, "nearly perpendicular to the bc plane": 1.59}, "birefringence_at_long_wavelengths": 0.039, "birefringence_at_589_nm": 0.04, "abbe_number": 81, "onset_of_direct_absorption_at_1_per_μm_eV": 8.2, "onset_above_band_gap_eV": 0.61, "onset_of_direct_absorption_at_10_per_μm_eV": 9.25, "direct_absorption_at_589_nm_per_μm": 0, "efficiency_of_an_ideal_solar_cell_0.5_μm_thick_by_direct_absorption_percent": 0.0}, "measured": ["Measured on Ca(PO3)2 (tetragonal): refractive index 1.588.", "Measured on CaP2O6 (phase not stated): refractive index 1.595 (at 589 nm, in the basal plane, uniaxial form).", "Measured on Ca(PO3)2 (amorphous): refractive index 1.551 (at 589.3 nm, melt-quenched glass, nominal batch composition).", "Measured on Ca(PO3)2 (tetragonal): refractive index 1.588 (anisotropic crystal)."], "ground_state": {"method": "r²SCAN", "program": "dft", "energy_above_hull_meV_per_atom": 15, "magnetic_order": "none"}, "notes_on_the_results": {"notes": ["Every transition is moved up by 1.17 eV, which makes the least direct gap 7.60 eV, as in HSE06. That is also its band gap, to within 0.02 eV.", "The transition across r²SCAN's least direct gap, at Γ, is weak: its Kane energy 2|p|²/m is 0.50 eV, as a mean over polarisations. The first transition at that point whose mean Kane energy is 1 eV or more lies 1.35 eV higher.", "Direct absorption that is under 1 per μm, but can still matter in a thick piece, begins at the least direct gap of 7.60 eV.", "Some polarisation reaches 1 per μm at 7.69 eV, and at 8.60 eV all of them do, a spread of 0.91 eV. The first polarisation lies along c and the last along b, 90° apart.", "Up to 15 eV, the mean ε₂, smoothed by 0.1 eV, has a peak of 3.3 at 11.6 eV.", "The remaining notes are on the crystal's structure and ground state.", "The crystal lies 15 meV per atom above another structure of this formula, a measured one (COD 4000621) in space group Cc."]}, "run_times": {"this_property": ["HSE06 single point with band energies (18 atoms, 24 k-points, bands at 2 k-points): 15 s on 16 vCPUs (AMD EPYC).", "r²SCAN single point with independent-particle optics (18 atoms, 75 k-points, 123 bands, k·p interpolation between the k-points): 53 s on 4 vCPUs (Intel Xeon).", "r²SCAN single point with independent-particle optics (18 atoms, 75 k-points, 1 k-point for the optics, 47 empty bands): 16 s on 4 vCPUs (Intel Xeon).", "Together these used 8.6 vCPU-minutes."]}}